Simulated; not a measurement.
{"material": "amorphous SiO₂/largely crystalline HfO₂ with an oxide layer of Ta, at 10.9×10¹⁴ cations/cm²", "family": "thinner and thicker dipole layers between amorphous silica and largely crystalline hafnia", "design": {"dopant": "Ta", "codopant": null, "share": 50, "cations": 12}, "added_cations_1e14_per_cm2": {"Ta": 10.88}, "method": "Learned potentials made this structure. NEP89 quenched the two films, and PET-MAD relaxed them, and then, with every mass set to 25 u, melted the middle of the stack at 5000 K, held it at 3200 K for 4.5 ps, cooled it to 1400 K in 9 ps and then to 100 K, and relaxed it. r²SCAN at 500 eV (PAW, Γ point, dipole correction) then relaxed it for up to 12 steps, towards 0.12 eV/Å. Atoms tagged 0 stayed where the potentials put them, and those tagged 2 moved as one body. The undoped stacks' and crystalline oxides' values were calculated beforehand in the DFT code, with the same PAW files. A threshold shift is the vacuum step of a blank, which is the same stack with a layer of HfO₂, less this stack's. The blank's layer has as many cations as this one. What HSE06 adds to the blank is taken from a blank with eight. No cell was tested for whether bonds still join the silica to the hafnia.", "check_against_measurements": "At this dose the method failed its check. With La, Al and Y, mean shifts from the blank were 0.37 V off, where predicting no shift gives 0.29, though the three came out in the measured order. From the stack with no layer, which wasn't the check's zero, they were 0.20 V off. The measured values were interpolated or scaled from other doses, and the other elements and quantities are unchecked at this one. Measured with Ta alone, in other stacks: about +0.1 V from a cap of unknown dose (Sato et al., VLSI Symposium 2008).", "limits": "There is no silicon channel, gate metal or fixed charge, and the layer was put at the interface by hand. The potentials have no explicit long-range electrostatics. PET-MAD's energies favour large dipoles more than r²SCAN's do, so it probably exaggerates differences between layers. The slab's free faces can set its gap. The melt's height is fixed by an assumed volume for each oxide, which the added thickness mostly repeats.", "note": "This is one small glass. Its step scatters from glass to glass by 0.6 to 1.2 V, depending on the layer, so only the mean of many is a prediction. A state's shares are as the DFT code divides it among the atoms, and another division would give other shares.", "zero_of_the_shifts": "The blank only adds HfO₂ to HfO₂, which should shift nothing, yet its vacuum step lies 0.41 ± 0.05 V from that of the stack with no layer, for an unknown cause. So the zero of these shifts is unsure by about that much, and those from the blank were mostly more negative than the measured ones. This layer's mean shift is negative from the blank and positive from the stack with no layer, so the calculation doesn't show which way it moves a threshold.", "threshold_shift_of_all_cells_V": {"mean": -0.365, "standard_error": 0.061, "cells": 128, "mean_from_the_stack_with_no_layer": 0.045}, "r2SCAN": {"vacuum_step_hafnia_less_silica_eV": -1.319, "slab_gap_eV": 3.349, "highest_filled_state_shares": {"O": 0.95, "Si": 0.0, "Hf": 0.05, "Ta": 0.0}, "lowest_empty_state_shares": {"O": 0.34, "Si": 0.0, "Hf": 0.05, "Ta": 0.61}, "threshold_shift_V": -0.485, "largest_force_left_eV_per_angstrom": 0.116, "dopants": {"Ta": {"effective_coordination_number": 5.04, "oxygen_bond_angstrom": 1.935, "share_of_its_oxygens_on_Si": 0.32, "share_of_its_oxygens_on_Hf": 0.4}}, "Si_O_Si_bridges": 40, "oxygens_on_one_Si": 16, "O_O_bonds": 0}, "structure_from_the_learned_potentials": {"cell_angstrom": [10.5, 10.5, 31.0], "elements": "O O Si O O O O Si O O O Si O O O Si O Si Si O O O O O O O Si O Si Si O O O Si O O Si O Si O Si O O O O Si O O Si O Si O O O O Si O O Si O O Si Si O O Si Si O Si Si O O O O Hf O O O O O O O O O Hf Hf O Hf Hf O O Hf O Hf O O O Hf O Hf Hf O O O O O O Hf Hf O O O Hf Hf O O Hf O Hf O O Hf O O O Hf O O O O Hf Hf O Hf O O O Hf O O O O Hf Hf O O O O O O O O Ta Ta O O O O O Ta O Ta O Ta O O Ta Ta O O O O O O O O Ta O Ta O Ta Ta Ta O O O", "tags": "100010011000011001001011001001101010111110011001111100111000010011110011221211122212221211122112112121212221221112121211222212211112221121112121111111111111111111111111111111111111111111", "positions_angstrom": [[6.501, 9.179, 9.762], [10.329, 9.98, 5.341], [3.38, 1.358, 6.044], [6.757, 5.049, 8.238], [0.882, 9.377, 9.749], [6.169, 8.656, 5.541], [4.841, 9.188, 7.723], [2.636, 10.274, 13.419], [2.596, 6.871, 10.972], [3.032, 5.545, 5.116], [8.821, 7.913, 5.417], [7.364, 7.682, 6.084], [7.902, 3.769, 6.269], [8.21, 7.316, 10.269], [3.082, 2.246, 10.288], [0.332, 0.782, 6.16], [10.494, 8.426, 7.45], [4.122, 2.085, 9.077], [10.331, 9.633, 8.539], [9.469, 2.91, 8.265], [8.927, 3.967, 10.582], [4.723, 3.605, 8.865], [4.91, 6.164, 9.799], [5.007, 0.766, 9.501], [10.488, 4.592, 6.561], [1.016, 7.548, 5.15], [10.128, 3.55, 9.595], [3.54, 8.05, 5.778], [9.413, 3.357, 6.705], [4.156, 7.218, 10.794], [2.11, 4.472, 11.433], [0.295, 0.471, 7.763], [0.538, 2.528, 10.454], [10.304, 8.426, 5.819], [3.341, 8.864, 13.768], [1.853, 0.997, 5.724], [1.004, 9.555, 11.335], [8.796, 8.011, 12.862], [4.711, 1.217, 15.144], [2.739, 3.667, 15.108], [1.936, 2.879, 11.202], [9.912, 2.078, 5.837], [6.963, 6.157, 5.781], [4.792, 7.094, 12.313], [0.687, 4.686, 9.014], [3.625, 4.202, 5.882], [1.872, 6.428, 7.282], [4.703, 5.418, 14.701], [7.767, 8.421, 9.172], [4.102, 8.723, 10.185], [5.68, 4.775, 9.434], [2.361, 10.322, 11.798], [3.558, 1.579, 7.651], [3.666, 2.724, 5.193], [1.189, 10.371, 14.162], [5.057, 9.656, 9.265], [4.001, 0.822, 16.532], [4.324, 0.111, 5.577], [2.386, 6.914, 5.798], [5.187, 4.408, 6.25], [7.48, 7.823, 7.684], [8.726, 6.841, 11.747], [4.714, 9.126, 6.122], [2.556, 3.998, 7.106], [10.168, 10.277, 11.964], [7.697, 4.136, 11.63], [4.275, 4.054, 15.446], [1.91, 2.303, 12.724], [6.7, 4.818, 6.627], [1.29, 4.928, 7.518], [7.839, 5.605, 12.316], [8.837, 9.633, 9.072], [6.381, 5.693, 25.82], [1.131, 8.447, 24.059], [3.079, 2.886, 20.442], [1.122, 5.72, 23.868], [1.83, 6.865, 19.803], [2.51, 2.534, 18.388], [9.263, 6.416, 18.485], [4.635, 8.449, 24.047], [4.633, 0.474, 23.862], [6.381, 0.443, 25.815], [1.203, 9.16, 20.228], [2.878, 5.695, 25.814], [9.884, 9.567, 24.357], [8.129, 1.73, 25.452], [2.96, 4.463, 22.069], [8.13, 6.979, 25.449], [1.036, 0.255, 21.551], [4.904, 1.818, 19.422], [6.335, 4.641, 22.178], [4.631, 1.732, 25.446], [4.63, 3.198, 24.057], [4.682, 0.317, 21.732], [7.091, 5.157, 19.855], [9.881, 8.132, 25.884], [4.603, 9.656, 20.12], [8.09, 9.498, 21.292], [6.379, 8.134, 25.871], [4.55, 5.698, 21.712], [4.63, 6.984, 25.441], [9.098, 8.985, 19.561], [6.378, 2.884, 25.881], [7.31, 5.024, 16.811], [1.127, 3.195, 24.056], [9.878, 5.69, 25.82], [8.137, 8.444, 24.059], [8.424, 1.572, 18.918], [9.876, 4.314, 24.349], [9.877, 2.882, 25.877], [5.821, 9.68, 17.474], [2.935, 9.699, 22.144], [8.144, 5.74, 21.527], [2.877, 4.315, 24.349], [10.045, 6.714, 20.925], [2.884, 8.134, 25.87], [4.619, 8.027, 17.204], [9.884, 0.442, 25.828], [10.303, 3.078, 20.764], [7.551, 7.548, 21.465], [2.878, 2.883, 25.876], [2.884, 9.567, 24.345], [8.136, 0.468, 23.871], [4.632, 5.719, 23.864], [4.611, 7.129, 20.375], [1.129, 1.731, 25.448], [2.885, 0.443, 25.813], [3.112, 7.308, 16.065], [4.731, 2.303, 21.751], [6.307, 9.81, 22.269], [6.314, 3.019, 20.607], [6.381, 4.316, 24.351], [8.127, 3.191, 24.057], [1.128, 6.981, 25.448], [10.013, 4.576, 22.165], [7.284, 0.708, 20.284], [8.128, 5.718, 23.867], [1.293, 5.797, 21.572], [3.219, 8.873, 18.388], [1.403, 2.259, 21.687], [1.126, 0.472, 23.867], [0.604, 2.726, 16.18], [6.387, 9.567, 24.346], [3.876, 0.463, 18.523], [7.56, 2.958, 12.739], [8.012, 8.077, 16.27], [3.758, 0.842, 13.902], [8.035, 2.648, 15.703], [2.831, 7.062, 22.06], [0.65, 7.86, 17.473], [8.274, 0.314, 17.343], [5.449, 8.105, 15.306], [1.242, 6.858, 15.993], [4.19, 7.223, 14.127], [2.704, 0.845, 20.236], [1.568, 5.262, 17.168], [6.237, 0.521, 14.993], [6.345, 4.156, 10.757], [0.553, 4.641, 13.535], [8.594, 6.35, 16.794], [8.609, 10.3, 14.582], [1.086, 3.554, 17.735], [4.601, 4.198, 17.059], [7.232, 9.816, 16.218], [9.859, 9.718, 22.229], [10.063, 1.084, 20.26], [1.077, 3.073, 14.239], [0.033, 7.811, 19.341], [10.198, 6.197, 11.469], [5.145, 2.77, 14.968], [0.254, 8.036, 14.896], [6.951, 2.961, 18.576], [1.361, 4.266, 20.036], [0.918, 8.237, 12.328], [9.933, 3.141, 18.664], [9.938, 2.099, 13.863], [6.015, 4.77, 18.22], [2.267, 6.441, 13.935], [1.407, 6.085, 12.216], [4.674, 4.343, 19.985], [8.145, 1.824, 14.196], [10.059, 9.307, 13.642], [3.134, 8.309, 20.46], [9.993, 5.76, 15.8], [8.3, 3.043, 20.9], [5.619, 6.6, 18.017]]}, "structure_after_r2SCAN": {"cell_angstrom": [10.5, 10.5, 31.0], "elements": "O O Si O O O O Si O O O Si O O O Si O Si Si O O O O O O O Si O Si Si O O O Si O O Si O Si O Si O O O O Si O O Si O Si O O O O Si O O Si O O Si Si O O Si Si O Si Si O O O O Hf O O O O O O O O O Hf Hf O Hf Hf O O Hf O Hf O O O Hf O Hf Hf O O O O O O Hf Hf O O O Hf Hf O O Hf O Hf O O Hf O O O Hf O O O O Hf Hf O Hf O O O Hf O O O O Hf Hf O O O O O O O O Ta Ta O O O O O Ta O Ta O Ta O O Ta Ta O O O O O O O O Ta O Ta O Ta Ta Ta O O O", "tags": "100010011000011001001011001001101010111110011001111100111000010011110011221211122212221211122112112121212221221112121211222212211112221121112121111111111111111111111111111111111111111111", "positions_angstrom": [[6.511, 9.201, 9.757], [10.329, 9.98, 5.341], [3.38, 1.358, 6.044], [6.757, 5.049, 8.238], [0.919, 9.342, 9.698], [6.169, 8.656, 5.541], [4.841, 9.188, 7.723], [2.702, 10.338, 13.313], [2.633, 6.894, 10.923], [3.032, 5.545, 5.116], [8.821, 7.913, 5.417], [7.364, 7.682, 6.084], [7.902, 3.769, 6.269], [8.212, 7.32, 10.231], [3.056, 2.247, 10.242], [0.332, 0.782, 6.16], [10.494, 8.426, 7.45], [4.124, 2.092, 9.064], [10.331, 9.633, 8.539], [9.469, 2.91, 8.265], [8.904, 4.036, 10.544], [4.723, 3.605, 8.865], [4.91, 6.197, 9.724], [5.034, 0.793, 9.487], [10.488, 4.592, 6.561], [1.016, 7.548, 5.15], [10.112, 3.582, 9.585], [3.54, 8.05, 5.778], [9.413, 3.357, 6.705], [4.184, 7.252, 10.728], [2.151, 4.508, 11.37], [0.295, 0.471, 7.763], [0.516, 2.571, 10.459], [10.304, 8.426, 5.819], [3.393, 8.923, 13.669], [1.853, 0.997, 5.724], [1.063, 9.571, 11.267], [8.826, 8.09, 12.789], [4.814, 1.316, 14.949], [2.822, 3.751, 14.966], [1.939, 2.92, 11.155], [9.912, 2.078, 5.837], [6.963, 6.157, 5.781], [4.87, 7.163, 12.222], [0.68, 4.708, 9.011], [3.625, 4.202, 5.882], [1.872, 6.428, 7.282], [4.789, 5.504, 14.546], [7.768, 8.439, 9.156], [4.102, 8.763, 10.155], [5.67, 4.792, 9.418], [2.413, 10.354, 11.7], [3.558, 1.579, 7.651], [3.666, 2.724, 5.193], [1.267, 10.433, 14.079], [5.072, 9.684, 9.248], [4.093, 0.98, 16.339], [4.324, 0.111, 5.577], [2.386, 6.914, 5.798], [5.187, 4.408, 6.25], [7.48, 7.823, 7.684], [8.75, 6.891, 11.709], [4.714, 9.126, 6.122], [2.556, 3.998, 7.106], [10.238, 10.323, 11.882], [7.695, 4.209, 11.61], [4.364, 4.128, 15.276], [1.956, 2.328, 12.668], [6.7, 4.818, 6.627], [1.29, 4.928, 7.518], [7.861, 5.671, 12.304], [8.843, 9.65, 9.08], [6.512, 5.789, 25.591], [1.262, 8.543, 23.831], [3.216, 2.947, 20.25], [1.253, 5.816, 23.64], [1.929, 6.939, 19.618], [2.648, 2.593, 18.221], [9.41, 6.451, 18.364], [4.765, 8.545, 23.819], [4.764, 0.57, 23.634], [6.512, 0.539, 25.587], [1.335, 9.243, 20.027], [3.009, 5.791, 25.585], [10.014, 9.663, 24.128], [8.26, 1.826, 25.224], [3.092, 4.551, 21.838], [8.26, 7.075, 25.221], [1.162, 0.344, 21.332], [5.056, 1.836, 19.252], [6.462, 4.72, 21.961], [4.762, 1.828, 25.218], [4.76, 3.294, 23.829], [4.806, 0.392, 21.502], [7.231, 5.231, 19.654], [10.011, 8.228, 25.656], [4.744, 9.678, 19.928], [8.215, 9.591, 21.082], [6.509, 8.231, 25.643], [4.685, 5.776, 21.472], [4.761, 7.08, 25.213], [9.211, 9.072, 19.361], [6.509, 2.98, 25.652], [7.484, 5.062, 16.668], [1.257, 3.291, 23.828], [10.008, 5.786, 25.591], [8.267, 8.54, 23.831], [8.558, 1.652, 18.691], [10.007, 4.41, 24.121], [10.008, 2.978, 25.649], [5.837, 9.792, 17.319], [3.07, 9.76, 21.936], [8.273, 5.833, 21.321], [3.008, 4.411, 24.121], [10.173, 6.844, 20.782], [3.015, 8.23, 25.642], [4.723, 8.079, 17.112], [10.015, 0.538, 25.6], [10.423, 3.151, 20.557], [7.663, 7.63, 21.24], [3.009, 2.98, 25.648], [3.014, 9.663, 24.117], [8.267, 0.564, 23.643], [4.762, 5.815, 23.636], [4.673, 7.153, 20.081], [1.26, 1.827, 25.22], [3.016, 0.539, 25.585], [3.24, 7.382, 15.949], [4.845, 2.386, 21.553], [6.432, 9.892, 22.048], [6.459, 3.063, 20.421], [6.511, 4.412, 24.123], [8.258, 3.287, 23.828], [1.258, 7.077, 25.22], [10.15, 4.664, 21.942], [7.429, 0.819, 20.09], [8.259, 5.814, 23.639], [1.416, 5.881, 21.365], [3.299, 8.975, 18.206], [1.531, 2.345, 21.474], [1.257, 0.568, 23.639], [0.717, 2.767, 16.088], [6.518, 9.663, 24.118], [4.017, 0.524, 18.31], [7.587, 3.033, 12.717], [8.1, 8.132, 16.182], [3.867, 0.885, 13.725], [8.14, 2.689, 15.68], [2.973, 7.144, 21.861], [0.764, 7.923, 17.302], [8.305, 0.327, 17.19], [5.561, 8.22, 15.192], [1.362, 6.903, 15.819], [4.293, 7.316, 14.039], [2.868, 0.904, 20.069], [1.724, 5.345, 17.009], [6.335, 0.618, 14.825], [6.324, 4.223, 10.768], [0.594, 4.691, 13.459], [8.738, 6.406, 16.669], [8.67, 10.36, 14.5], [1.234, 3.652, 17.614], [4.724, 4.262, 16.872], [7.274, 9.833, 16.056], [9.988, 9.799, 22.008], [10.199, 1.162, 20.048], [1.121, 3.117, 14.165], [0.15, 7.892, 19.164], [10.221, 6.245, 11.427], [5.235, 2.867, 14.735], [0.291, 8.083, 14.788], [7.071, 3.018, 18.395], [1.477, 4.34, 19.805], [0.966, 8.272, 12.274], [10.045, 3.223, 18.479], [9.981, 2.146, 13.786], [6.145, 4.819, 18.043], [2.326, 6.504, 13.866], [1.436, 6.121, 12.158], [4.818, 4.396, 19.763], [8.18, 1.894, 14.154], [10.114, 9.375, 13.561], [3.246, 8.398, 20.283], [10.135, 5.792, 15.681], [8.434, 3.115, 20.708], [5.81, 6.66, 17.81]]}, "run_times": ["melt and quench of 2 cells with the learned potential PET-MAD, 64 runs (186 atoms): 2,757 to 5,511 s each on 4 vCPUs (AMD EPYC, Intel Xeon).", "r²SCAN relaxation, 128 runs (186 atoms): 140 to 1,916 s each on 16 vCPUs (AMD EPYC, Intel Xeon).", "HSE06 single point, 4 runs (186 atoms): 699 to 1,373 s each on 16 vCPUs (AMD EPYC, Intel Xeon)."]}